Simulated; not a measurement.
{"material": "In₀.₁₈₇₅Ga₀.₈₁₂₅N/In₀.₂₅Al₀.₇₅N on GaN(10−10)", "family": "junctions of wurtzite nitrides and oxides", "design": {"substrate": "GaN", "face": "10-10", "first": "In0.1875Ga0.8125N", "second": "In0.25Al0.75N"}, "junction": "In₀.₁₈₇₅Ga₀.₈₁₂₅N/In₀.₂₅Al₀.₇₅N on GaN(10−10)", "substrate": "GaN", "face": "10-10", "method": "VASP 6.6.1, with our DFT code for larger cells. Each layer is strained to the substrate's lattice and relaxed in r²SCAN+rVV10. Its band edges are HSE06's, plus the shift that spin–orbit coupling gives the valence edge in r²SCAN. A superlattice of the two, relaxed in r²SCAN, lines them up. An alloy's conduction edge is the centre of its lowest unfolded valley. For both layers, our DFT code then relaxed the small cell and several random ones of 256 atoms in r²SCAN+rVV10, under the same strain, and calculated their levels in HSE06. The random cells' mean edges take the place of the small cell's. They are lined up with that cell by the mean potential at their atoms. The two programs' energies are matched at the small cell's highest filled and lowest empty levels, and our DFT code's unfolded weights are scaled to match VASP's in the small cell. The superlattice, the spin–orbit shift and the structures that are shown are the small cell's.", "check_against_measurements": {"summary": "Against ten measured wurtzite junctions, all with GaN or ZnO as one side, changes in the barrier for holes were worse than predicting none. That comes from ScAlN on GaN, which missed a second-hand value (Jin et al., 2020, as quoted by Lonergan et al., 2026) by 0.79 eV. Our DFT code gives the same barrier within 0.01, and the cause is unchecked. Scandium was left out of these rules after that was seen. The other nine missed by 0.07 on average, where their measured barriers average only 0.11 and none is over 0.25, so they miss the bar too. Of four barriers for electrons, two came out at about half the measured value, and one at over twice it. Larger barriers are unchecked, and the gaps weren't scored.", "properties": {"barrier for electrons": {"bar": "missed, with only four measured junctions against the six needed, which were 0.18 eV off on barriers that average 0.33", "least_change_taken_as_resolved": "0.35 eV"}, "barrier for holes": {"bar": "missed, with an error in a change of 0.25 eV, or 0.09 without one junction with scandium, where predicting no change has 0.17 and the bar is half of that", "least_change_taken_as_resolved": "0.35 eV"}}, "failed": {"barrier for holes, counting one junction with scandium, which was then left out of the family": "an error in a change of 0.25 eV, against a bar of 0.09 and 0.17 for predicting no change"}}, "limits": "The atoms are at rest and the interfaces abrupt. Each layer is taken as coherent and uniform, whether or not it could be grown so. This method's gaps are mostly too small, by up to about 0.3 eV in cubic III–V compounds, 0.5 in cubic II–VI ones and 0.9 in ZnO, so it can close a narrow gap that is really open. In both layers, the small cell lines indium up in a chain, which tends to lift and split its top valence levels. That is why the edges are from larger cells. The splitting and the structures that are shown, the superlattice's too, have the chain, and aren't the random alloy's. The random cells' standard errors are only from the scatter between them, and their edges aren't known to have converged with their size. In the second layer, the highest level of some random cells is a tail state with little of Γ's weight, and their band itself lies lower. The check against measurements was made without the larger cells, so it doesn't test that step.", "definition": "A barrier is the step in energy that a carrier meets in passing from the first layer into the second, as the mean of the superlattice's two interfaces. For electrons it is the second layer's conduction edge less the first's, and for holes the first layer's valence edge less the second's.", "barriers_eV": {"HSE06": {"electrons": 0.443, "holes": 0.499}, "HSE06 with spin–orbit coupling": {"electrons": 0.443, "holes": 0.498}}, "alignment_as_calculated": "of type I, with both carriers in the first layer", "first_layer": {"material": "In0.1875Ga0.8125N", "cell": "one special quasirandom structure of 32 atoms, and 6 random cells of 256 for its edges", "unstrained_a_by_Vegards_law_A": 3.25, "mean_strain_in_plane_percent": -1.99, "strain_along_growth_axis_percent": 1.54, "mean_tensile_stress_in_plane_GPa": -7.5, "mean_bond_lengths_A": {"Ga–N": 1.946, "In–N": 2.093}, "band_gap_eV": {"HSE06": 2.581, "HSE06 with spin–orbit coupling": 2.585}, "standard_errors_of_the_random_cells_mean_eV": {"valence_edge": 0.005, "conduction_edge": 0.003, "gap": 0.007}, "small_cells_HSE06_valleys_above_its_own_conduction_edge_eV": {"Γ": [0.0], "U": [2.44, 2.61, 2.44], "M": [3.14, 3.75, 3.14], "K": [3.59]}, "small_cells_r2SCAN_splitting_of_top_two_valence_bands_by_strain_and_its_low_symmetry_eV": 0.2, "small_cells_own_highest_level_above_the_valence_edge_eV": 0.087, "structure_before_relaxing": {"cell_A": [[10.362, 0.0, 0.0], [0.0, 6.364, 0.0], [0.0, -3.182, 5.698]], "symbols": ["In", "N", "Ga", "N", "Ga", "N", "Ga", "N", "In", "N", "Ga", "N", "Ga", "N", "In", "N", "Ga", "N", "Ga", "N", "Ga", "N", "Ga", "N", "Ga", "N", "Ga", "N", "Ga", "N", "Ga", "N"], "positions_A": [[1.295, 0.0, 1.899], [3.238, 0.0, 1.899], [3.886, 1.591, 0.95], [0.648, 1.591, 0.95], [1.295, -1.591, 4.748], [3.238, -1.591, 4.748], [3.886, 0.0, 3.798], [0.648, 0.0, 3.798], [1.295, 3.182, 1.899], [3.238, 3.182, 1.899], [3.886, 4.773, 0.95], [0.648, 4.773, 0.95], [1.295, 1.591, 4.748], [3.238, 1.591, 4.748], [3.886, 3.182, 3.798], [0.648, 3.182, 3.798], [6.476, 0.0, 1.899], [8.419, 0.0, 1.899], [9.067, 1.591, 0.95], [5.829, 1.591, 0.95], [6.476, -1.591, 4.748], [8.419, -1.591, 4.748], [9.067, 0.0, 3.798], [5.829, 0.0, 3.798], [6.476, 3.182, 1.899], [8.419, 3.182, 1.899], [9.067, 4.773, 0.95], [5.829, 4.773, 0.95], [6.476, 1.591, 4.748], [8.419, 1.591, 4.748], [9.067, 3.182, 3.798], [5.829, 3.182, 3.798]]}, "structure_after_relaxing": {"cell_A": [[10.362, 0.0, 0.0], [0.0, 6.364, 0.0], [0.0, -3.182, 5.716]], "symbols": ["In", "N", "Ga", "N", "Ga", "N", "Ga", "N", "In", "N", "Ga", "N", "Ga", "N", "In", "N", "Ga", "N", "Ga", "N", "Ga", "N", "Ga", "N", "Ga", "N", "Ga", "N", "Ga", "N", "Ga", "N"], "positions_A": [[1.305, -0.0, 1.92], [3.43, -0.001, 1.929], [3.95, 1.596, 0.924], [0.519, 1.573, 0.819], [1.236, -1.576, 4.79], [3.187, -1.497, 4.851], [3.897, 0.0, 3.844], [0.591, 0.0, 3.893], [1.245, 3.182, 1.899], [3.355, 3.181, 1.801], [3.95, 4.766, 0.923], [0.518, 4.791, 0.819], [1.236, 1.576, 4.79], [3.187, 1.497, 4.851], [3.895, 3.182, 3.818], [0.616, 3.182, 3.905], [6.457, 0.0, 1.919], [8.404, 0.0, 1.939], [8.984, 1.582, 0.93], [5.893, 1.591, 0.918], [6.501, -1.58, 4.762], [8.419, -1.583, 4.771], [9.024, 0.001, 3.817], [5.846, -0.0, 3.806], [6.508, 3.181, 1.895], [8.449, 3.182, 1.926], [8.984, 4.782, 0.931], [5.894, 4.772, 0.918], [6.502, 1.58, 4.761], [8.419, 1.585, 4.771], [9.024, 3.183, 3.825], [6.003, 3.182, 3.786]]}}, "second_layer": {"material": "In0.25Al0.75N", "cell": "one special quasirandom structure of 32 atoms, and 12 random cells of 256 for its edges", "unstrained_a_by_Vegards_law_A": 3.212, "mean_strain_in_plane_percent": -0.22, "strain_along_growth_axis_percent": 0.11, "mean_tensile_stress_in_plane_GPa": -1.5, "mean_bond_lengths_A": {"Al–N": 1.909, "In–N": 2.104}, "band_gap_eV": {"HSE06": 3.524, "HSE06 with spin–orbit coupling": 3.526}, "standard_errors_of_the_random_cells_mean_eV": {"valence_edge": 0.024, "conduction_edge": 0.007, "gap": 0.029}, "small_cells_HSE06_valleys_above_its_own_conduction_edge_eV": {"Γ": [0.0], "U": [1.83, 1.85, 1.82], "K": [2.3], "M": [2.63, 2.68, 2.6]}, "small_cells_r2SCAN_splitting_of_top_two_valence_bands_by_strain_and_its_low_symmetry_eV": 0.161, "small_cells_own_highest_level_above_the_valence_edge_eV": 0.029, "structure_before_relaxing": {"cell_A": [[10.362, 0.0, 0.0], [0.0, 6.364, 0.0], [0.0, -3.182, 5.571]], "symbols": ["In", "N", "Al", "N", "Al", "N", "In", "N", "Al", "N", "Al", "N", "Al", "N", "Al", "N", "Al", "N", "Al", "N", "Al", "N", "Al", "N", "In", "N", "Al", "N", "In", "N", "Al", "N"], "positions_A": [[1.295, 0.0, 1.857], [3.238, 0.0, 1.857], [3.886, 1.591, 0.928], [0.648, 1.591, 0.928], [1.295, -1.591, 4.642], [3.238, -1.591, 4.642], [3.886, 0.0, 3.714], [0.648, 0.0, 3.714], [1.295, 3.182, 1.857], [3.238, 3.182, 1.857], [3.886, 4.773, 0.928], [0.648, 4.773, 0.928], [1.295, 1.591, 4.642], [3.238, 1.591, 4.642], [3.886, 3.182, 3.714], [0.648, 3.182, 3.714], [6.476, 0.0, 1.857], [8.419, 0.0, 1.857], [9.067, 1.591, 0.928], [5.829, 1.591, 0.928], [6.476, -1.591, 4.642], [8.419, -1.591, 4.642], [9.067, 0.0, 3.714], [5.829, 0.0, 3.714], [6.476, 3.182, 1.857], [8.419, 3.182, 1.857], [9.067, 4.773, 0.928], [5.829, 4.773, 0.928], [6.476, 1.591, 4.642], [8.419, 1.591, 4.642], [9.067, 3.182, 3.714], [5.829, 3.182, 3.714]]}, "structure_after_relaxing": {"cell_A": [[10.362, 0.0, 0.0], [0.0, 6.364, 0.0], [0.0, -3.182, 5.57]], "symbols": ["In", "N", "Al", "N", "Al", "N", "In", "N", "Al", "N", "Al", "N", "Al", "N", "Al", "N", "Al", "N", "Al", "N", "Al", "N", "Al", "N", "In", "N", "Al", "N", "In", "N", "Al", "N"], "positions_A": [[1.255, 0.014, 1.86], [3.345, 0.016, 1.731], [3.875, 1.579, 0.898], [0.574, 1.717, 0.847], [1.238, -1.595, 4.665], [3.118, -1.695, 4.738], [3.915, -0.019, 3.738], [0.593, -0.018, 3.856], [1.275, 3.171, 1.835], [3.229, 3.169, 1.852], [3.824, 4.784, 0.921], [0.631, 4.644, 0.866], [1.231, 1.583, 4.659], [3.141, 1.693, 4.72], [3.747, 3.198, 3.743], [0.698, 3.186, 3.698], [6.502, -0.002, 1.817], [8.469, -0.012, 1.832], [9.065, 1.594, 0.904], [5.807, 1.482, 0.833], [6.501, -1.614, 4.639], [8.436, -1.631, 4.639], [9.054, -0.028, 3.72], [6.047, -0.114, 3.628], [6.462, 3.19, 1.885], [8.602, 3.18, 1.874], [9.128, 4.754, 0.923], [5.699, 4.904, 0.992], [6.528, 1.65, 4.654], [8.653, 1.604, 4.641], [9.16, 3.189, 3.708], [5.63, 3.338, 3.799]]}}, "superlattice_before_relaxing": {"cell_A": [[10.362, 0.0, 0.0], [0.0, 6.364, 0.0], [0.0, 0.0, 22.571]], "symbols": ["In", "N", "Ga", "N", "Ga", "N", "Ga", "N", "In", "N", "Ga", "N", "Ga", "N", "In", "N", "Ga", "N", "Ga", "N", "Ga", "N", "Ga", "N", "Ga", "N", "Ga", "N", "Ga", "N", "Ga", "N", "In", "N", "Ga", "N", "Ga", "N", "Ga", "N", "In", "N", "Ga", "N", "Ga", "N", "In", "N", "Ga", "N", "Ga", "N", "Ga", "N", "Ga", "N", "Ga", "N", "Ga", "N", "Ga", "N", "Ga", "N", "In", "N", "Al", "N", "Al", "N", "In", "N", "Al", "N", "Al", "N", "Al", "N", "Al", "N", "Al", "N", "Al", "N", "Al", "N", "Al", "N", "In", "N", "Al", "N", "In", "N", "Al", "N", "In", "N", "Al", "N", "Al", "N", "In", "N", "Al", "N", "Al", "N", "Al", "N", "Al", "N", "Al", "N", "Al", "N", "Al", "N", "Al", "N", "In", "N", "Al", "N", "In", "N", "Al", "N"], "positions_A": [[1.305, 6.364, 1.92], [3.43, 6.363, 1.929], [3.95, 1.596, 0.924], [0.519, 1.573, 0.819], [1.236, 4.788, 4.79], [3.187, 4.867, 4.851], [3.897, 0.0, 3.844], [0.591, 0.0, 3.893], [1.245, 3.182, 1.899], [3.355, 3.181, 1.801], [3.95, 4.766, 0.923], [0.518, 4.791, 0.819], [1.236, 1.576, 4.79], [3.187, 1.497, 4.851], [3.895, 3.182, 3.818], [0.616, 3.182, 3.905], [6.457, 0.0, 1.919], [8.404, 0.0, 1.939], [8.984, 1.582, 0.93], [5.893, 1.591, 0.918], [6.501, 4.784, 4.762], [8.419, 4.781, 4.771], [9.024, 0.001, 3.817], [5.846, 6.364, 3.806], [6.508, 3.181, 1.895], [8.449, 3.182, 1.926], [8.984, 4.782, 0.931], [5.894, 4.772, 0.918], [6.502, 1.58, 4.761], [8.419, 1.585, 4.771], [9.024, 3.183, 3.825], [6.003, 3.182, 3.786], [1.305, 3.182, 7.635], [3.43, 3.181, 7.645], [3.95, 4.778, 6.639], [0.519, 4.755, 6.534], [1.236, 1.606, 10.505], [3.187, 1.685, 10.566], [3.897, 3.182, 9.559], [0.591, 3.182, 9.608], [1.245, 0.0, 7.614], [3.355, 6.363, 7.517], [3.95, 1.584, 6.639], [0.518, 1.609, 6.534], [1.236, 4.758, 10.505], [3.187, 4.679, 10.566], [3.895, 6.364, 9.533], [0.616, 0.0, 9.621], [6.457, 3.182, 7.635], [8.404, 3.182, 7.654], [8.984, 4.764, 6.646], [5.893, 4.773, 6.634], [6.501, 1.602, 10.477], [8.419, 1.599, 10.487], [9.024, 3.183, 9.533], [5.846, 3.182, 9.521], [6.508, 6.363, 7.611], [8.449, 6.364, 7.642], [8.984, 1.6, 6.646], [5.894, 1.59, 6.634], [6.502, 4.762, 10.477], [8.419, 4.767, 10.487], [9.024, 0.001, 9.541], [6.003, 0.0, 9.502], [1.255, 0.014, 13.291], [3.345, 0.016, 13.162], [3.875, 1.579, 12.329], [0.574, 1.717, 12.278], [1.238, 4.769, 16.096], [3.118, 4.669, 16.169], [3.915, 6.345, 15.169], [0.593, 6.346, 15.288], [1.275, 3.171, 13.266], [3.229, 3.169, 13.283], [3.824, 4.784, 12.352], [0.631, 4.644, 12.297], [1.231, 1.583, 16.09], [3.141, 1.693, 16.151], [3.747, 3.198, 15.174], [0.698, 3.186, 15.129], [6.502, 6.362, 13.248], [8.469, 6.352, 13.264], [9.065, 1.594, 12.336], [5.807, 1.482, 12.265], [6.501, 4.75, 16.071], [8.436, 4.733, 16.07], [9.054, 6.336, 15.151], [6.047, 6.25, 15.059], [6.462, 3.19, 13.316], [8.602, 3.18, 13.306], [9.128, 4.754, 12.354], [5.699, 4.904, 12.423], [6.528, 1.65, 16.086], [8.653, 1.604, 16.072], [9.16, 3.189, 15.14], [5.63, 3.338, 15.23], [1.255, 3.196, 18.861], [3.345, 3.198, 18.732], [3.875, 4.761, 17.899], [0.574, 4.899, 17.848], [1.238, 1.587, 21.666], [3.118, 1.487, 21.739], [3.915, 3.163, 20.738], [0.593, 3.164, 20.857], [1.275, 6.353, 18.836], [3.229, 6.351, 18.853], [3.824, 1.602, 17.922], [0.631, 1.462, 17.867], [1.231, 4.765, 21.66], [3.141, 4.875, 21.721], [3.747, 0.016, 20.744], [0.698, 0.004, 20.698], [6.502, 3.18, 18.818], [8.469, 3.17, 18.833], [9.065, 4.776, 17.905], [5.807, 4.664, 17.834], [6.501, 1.568, 21.64], [8.436, 1.551, 21.64], [9.054, 3.154, 20.721], [6.047, 3.068, 20.629], [6.462, 0.008, 18.886], [8.602, 6.362, 18.875], [9.128, 1.572, 17.924], [5.699, 1.722, 17.993], [6.528, 4.832, 21.655], [8.653, 4.786, 21.642], [9.16, 0.007, 20.709], [5.63, 0.156, 20.8]]}, "superlattice_after_relaxing": {"cell_A": [[10.362, 0.0, 0.0], [0.0, 6.364, 0.0], [0.0, 0.0, 22.571]], "symbols": ["In", "N", "Ga", "N", "Ga", "N", "Ga", "N", "In", "N", "Ga", "N", "Ga", "N", "In", "N", "Ga", "N", "Ga", "N", "Ga", "N", "Ga", "N", "Ga", "N", "Ga", "N", "Ga", "N", "Ga", "N", "In", "N", "Ga", "N", "Ga", "N", "Ga", "N", "In", "N", "Ga", "N", "Ga", "N", "In", "N", "Ga", "N", "Ga", "N", "Ga", "N", "Ga", "N", "Ga", "N", "Ga", "N", "Ga", "N", "Ga", "N", "In", "N", "Al", "N", "Al", "N", "In", "N", "Al", "N", "Al", "N", "Al", "N", "Al", "N", "Al", "N", "Al", "N", "Al", "N", "Al", "N", "In", "N", "Al", "N", "In", "N", "Al", "N", "In", "N", "Al", "N", "Al", "N", "In", "N", "Al", "N", "Al", "N", "Al", "N", "Al", "N", "Al", "N", "Al", "N", "Al", "N", "Al", "N", "In", "N", "Al", "N", "In", "N", "Al", "N"], "positions_A": [[1.297, 6.383, 1.918], [3.416, 6.389, 1.99], [3.947, 1.554, 0.906], [0.506, 1.545, 0.738], [1.252, 4.789, 4.792], [3.203, 4.859, 4.859], [3.907, 0.008, 3.879], [0.599, 0.003, 3.897], [1.223, 3.162, 1.843], [3.337, 3.167, 1.75], [3.89, 4.817, 0.951], [0.572, 4.814, 0.767], [1.25, 1.577, 4.801], [3.198, 1.511, 4.869], [3.885, 3.181, 3.784], [0.64, 3.181, 3.883], [6.456, 0.031, 1.987], [8.412, -0.001, 1.936], [8.973, 1.57, 0.894], [5.919, 1.613, 0.912], [6.51, 4.781, 4.777], [8.434, 4.777, 4.779], [9.034, 0.002, 3.825], [5.858, 6.383, 3.858], [6.513, 3.172, 1.962], [8.467, 3.184, 1.909], [9.041, 4.792, 0.926], [5.823, 4.776, 1.145], [6.515, 1.588, 4.803], [8.438, 1.589, 4.785], [9.045, 3.181, 3.825], [5.999, 3.17, 3.833], [1.323, 3.184, 7.65], [3.446, 3.184, 7.649], [3.961, 4.783, 6.652], [0.544, 4.765, 6.549], [1.261, 1.642, 10.565], [3.21, 1.716, 10.584], [3.923, 3.182, 9.549], [0.597, 3.179, 9.619], [1.253, -0.001, 7.676], [3.366, 6.364, 7.553], [3.959, 1.583, 6.657], [0.544, 1.6, 6.557], [1.257, 4.72, 10.56], [3.202, 4.648, 10.576], [3.913, 6.364, 9.583], [0.641, 0.001, 9.717], [6.476, 3.183, 7.635], [8.425, 3.183, 7.673], [9.008, 4.765, 6.661], [5.908, 4.775, 6.642], [6.519, 1.585, 10.457], [8.457, 1.603, 10.566], [9.033, 3.18, 9.558], [5.879, 3.178, 9.512], [6.531, 6.365, 7.601], [8.481, 6.364, 7.673], [9.01, 1.6, 6.666], [5.906, 1.592, 6.654], [6.522, 4.778, 10.434], [8.459, 4.759, 10.56], [9.043, 0.001, 9.59], [6.028, 0.005, 9.46], [1.256, -0.004, 13.284], [3.353, -0.002, 13.072], [3.882, 1.625, 12.332], [0.577, 1.74, 12.361], [1.232, 4.77, 16.093], [3.115, 4.675, 16.156], [3.895, 6.34, 15.115], [0.595, 6.346, 15.281], [1.281, 3.182, 13.318], [3.24, 3.183, 13.314], [3.879, 4.739, 12.319], [0.577, 4.62, 12.355], [1.226, 1.583, 16.082], [3.142, 1.684, 16.133], [3.757, 3.2, 15.181], [0.685, 3.188, 15.151], [6.507, 6.34, 13.178], [8.465, 6.358, 13.263], [9.071, 1.61, 12.373], [5.779, 1.467, 12.266], [6.492, 4.745, 16.049], [8.423, 4.739, 16.058], [9.05, 6.336, 15.142], [6.025, 6.219, 14.995], [6.453, 3.207, 13.257], [8.578, 3.18, 13.329], [9.073, 4.747, 12.366], [5.768, 4.901, 12.212], [6.507, 1.62, 16.05], [8.633, 1.597, 16.058], [9.142, 3.189, 15.146], [5.638, 3.33, 15.192], [1.237, 3.196, 18.843], [3.333, 3.196, 18.72], [3.868, 4.761, 17.886], [0.558, 4.897, 17.832], [1.208, 1.553, 21.608], [3.089, 1.46, 21.716], [3.877, 3.163, 20.744], [0.582, 3.169, 20.847], [1.262, 6.353, 18.798], [3.225, 6.351, 18.835], [3.821, 1.6, 17.908], [0.613, 1.466, 17.847], [1.208, 4.802, 21.608], [3.125, 4.904, 21.704], [3.741, 0.018, 20.72], [0.674, 0.003, 20.621], [6.48, 3.179, 18.812], [8.45, 3.17, 18.811], [9.044, 4.778, 17.887], [5.796, 4.668, 17.822], [6.494, 1.592, 21.656], [8.395, 1.55, 21.557], [9.035, 3.159, 20.691], [6.004, 3.075, 20.631], [6.44, 0.001, 18.918], [8.574, 6.363, 18.84], [9.106, 1.571, 17.904], [5.696, 1.708, 17.978], [6.494, 4.808, 21.723], [8.599, 4.793, 21.567], [9.134, 0.007, 20.662], [5.616, 0.15, 20.861]]}, "run_times": ["r²SCAN+rVV10 relaxation of the 32-atom cell in our DFT code, 2 runs (32 atoms): 20 to 21 s each on 16 vCPUs (AMD EPYC, Intel Xeon).", "HSE06 levels of the 32-atom cell in our DFT code, 2 runs (32 atoms): 22 to 41 s each on 16 vCPUs (AMD EPYC).", "r²SCAN+rVV10 relaxation of a random cell of 256 atoms in our DFT code, 18 runs (256 atoms): 92 to 393 s each on 32 vCPUs (AMD EPYC, Intel Xeon).", "HSE06 levels of a random cell of 256 atoms in our DFT code, 6 runs (256 atoms): 13 to 18 s each on one H200.", "HSE06 levels of a random cell of 256 atoms in our DFT code, 6 runs (256 atoms): 90 to 225 s each on 32 vCPUs (AMD EPYC, Intel Xeon).", "HSE06 levels of a random cell of 256 atoms in our DFT code, 6 runs (256 atoms): 13 to 20 s each on one H100."]}